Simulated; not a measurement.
{"formula": "BaMg5Au3", "space_group": "Cmcm", "property": "optical response and colour of a metal", "method": {"name": "r²SCAN", "program": "dft", "known_error": "In our tests on 21 metals, its reflectance near 633 nm missed the measured one by 4 percentage points in the median, but by 19 to 28 in copper, TiN and AuAl₂, and in an earlier test by 38 in VN."}, "notes": ["The spectrum is that of independent particles, without local fields or spin–orbit coupling. The free electrons' damping isn't calculated, but taken as 0.1 eV. The transitions between bands are smeared by 0.1 eV, and their lifetimes, which would smooth peaks and dips, are left out.", "A reflectance is a flat surface's at normal incidence, and the colour is that of its mirror reflection in daylight. They and ε are means over polarisations. The film is free-standing and has that mean ε, and the sunlight is AM1.5G. The sphere is far smaller than the wavelength, and a value for a range is a mean over photon energy.", "r²SCAN puts the filled d bands of Au too high, so any transitions from them begin too low, in a true metal by some tenths of an eV.", "The lowest plasmon is taken as the first energy at which ε₁ rises through zero with an ε₂ under 2, or under 5 if that zero is sharp. The strongest peak of energy loss can lie far higher. Over 8 eV ε₁ often grazes zero, so the plasmon can be many eV wide, and another zero could have counted. Its energy hasn't been tested against measurement."], "values": {"unscreened_plasma_energy_of_free_electrons_eV": 4.41, "least_unscreened_plasma_energy_over_polarisations_eV": 3.29, "polarisation_of_plasmon_and_onset": "along a", "lowest_plasmon_eV": 8.42, "interband_onset_eV": null, "reflectance_percent": {"450 nm": 66, "550 nm": 68, "633 nm": 72, "650 nm": 73}, "permittivity_at_633_nm": {"ε1": -14, "ε2": 12}, "interband_ε2": {"0.5 eV": 89, "0.75 eV": 50, "1 eV": 33, "1.25 eV": 23, "1.5 eV": 19, "2 eV": 12, "3 eV": 5.5, "5 eV": 3.9}, "plasmonic_quality_−ε1/ε2_at_633_nm": 1.1, "colour_CIELAB": {"L*": 86, "a*": 2, "b*": 2, "C*": 3}, "sunlight_absorbed_by_an_opaque_piece_percent": 27, "daylight_through_a_10_nm_film_percent": 34, "width_of_hyperbolic_range_eV": 0.0, "absorption_of_a_small_sphere_in_water_um2_per_um3": {"400 to 700 nm": 23, "700 to 1350 nm": 4.3}, "mean_interband_ε2_from_800_to_2500_nm": 38}, "structure": {"cell": {"a": 4.364, "b": 14.361, "c": 13.602}, "sites": [["Ba", "4c", 0, 0.1646, 0.25], ["Mg", "4a", 0, 0, 0], ["Mg", "8f", 0, 0.1986, 0.5596], ["Mg", "8f", 0, 0.4417, 0.1442], ["Au", "4c", 0, 0.8778, 0.25], ["Au", "8f", 0, 0.3853, 0.547]], "relaxed_in": "r²SCAN", "starting_structure": "a calculated one from the Alexandria database"}, "ground_state": {"method": "r²SCAN", "program": "dft", "energy_above_hull_meV_per_atom": 21, "magnetic_order": "none"}, "notes_on_the_results": {"notes": ["The free electrons' plasma energy is 4.41 eV (5.2 along a, 3.3 along b and 4.6 along c). The plasmon is given for light polarised along a, where the crystal conducts best. With the transitions between bands, the lowest plasmon lies at 8.42 eV, where that polarisation's ε₁ rises through zero and ε₂, with the free electrons' part, is 1.2.", "Up to 8 eV, the mean ε₂ of the transitions between bands has a local peak of 3.9 at 5.0 eV. For light polarised along a, the ε₂ of the transitions between bands is already over 1 at 0.3 eV, the lowest energy that is looked at, so no onset is given. A clear window, in which it stays under 1 just above the plasmon, is looked for only where the plasmon lies under 5 eV.", "At 633 nm, by axis, ε is −17 + 11i along a, −11 + 14i along b and −13 + 12i along c. Depending on the polarisation, it reflects 79% along a, 67% along b and 71% along c, a contrast of 12 points.", "Between 0.5 and 5 eV, a small sphere of it in water absorbs with its most prominent peak at 3.73 eV, where its cross-section for each volume is 125 μm² per μm³ and ε is −3.2 + 2.4i for the polarisation that absorbs most. The sphere's plasmon needs ε₁ near −3.5 and a small ε₂."]}, "run_times": {"this_property": ["r²SCAN single point with independent-particle optics (18 atoms, 180 k-points, 90-point k-mesh for the optics, 250 bands, k·p interpolation between the k-points): 3.2 min on 4 vCPUs (AMD EPYC 9R45)."]}}